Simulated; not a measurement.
{"formula": "Nb21S8", "space_group": "I4/m", "property": "surface energy and work function", "of": {"face": "(3 1 0)", "termination": "Nb, with Nb at 0.10 Å and Nb at 0.41 Å beneath it as cut"}, "method": {"name": "r²SCAN on a slab", "program": "dft", "known_error": "In our r²SCAN tests, work functions were 0.2 eV too low on average and up to 0.7 (37 faces of 16 crystals), and five elements' mean surface energies within 21% of measurement; compounds' are untested."}, "notes": ["The surface stress is rough: in our test on one face of a metal, it went from 0.8 to 1.9 N/m with the mesh and the thickness.", "The cut breaks 35.7 Nb–Nb (2.83 to 3.34 Å) and 13.4 Nb–S (2.43 to 2.58 Å) bonds per nm², for the two new faces together.", "The slab is bare and stoichiometric. A learned potential (PET-OMat) chose its cut and starting positions, from which r²SCAN relaxed it. A reconstruction may have been missed, and no other thickness was tried."], "structure": {"cell": {"a": 16.84, "c": 3.369}, "sites": [["Nb", "2a", 0, 0, 0], ["Nb", "8h", 0.0198, 0.2775, 0], ["Nb", "8h", 0.0816, 0.5497, 0], ["Nb", "8h", 0.1852, 0.3838, 0], ["Nb", "8h", 0.1909, 0.8015, 0], ["Nb", "8h", 0.3656, 0.4516, 0], ["S", "8h", 0.0643, 0.1371, 0], ["S", "8h", 0.2129, 0.6356, 0]], "relaxed_in": "r²SCAN", "starting_structure": "a calculated one from the Materials Project", "slab": {"atoms": 58, "thickness_A": 10.7, "surface_cell": {"a": 3.37, "b": 26.68, "gamma": 86.4}}}, "values": {"surface_energy_J_per_m2": 1.8, "work_function_eV": 3.54, "tensile_surface_stress_averaged_over_directions_N_per_m": 1.4, "outer_atoms_move_out_from_slab_middle_A": {"Nb": -0.12}}, "ground_state": {"method": "r²SCAN", "program": "dft", "energy_above_hull_meV_per_atom": 7, "magnetic_order": "none"}, "run_times": {"this_property": ["The learned potential PET-OMat, first guess at the structure, which DFT may not use (29 atoms): 12 s on 4 vCPUs (Intel Xeon).", "The learned potential PET-OMat, screening and relaxations of candidate slabs, 4 runs: from 39 s (at most 112 atoms, 1 face) to 2.3 min (at most 180 atoms, 1 face) on 16 vCPUs, summing to 5.8 min.", "r²SCAN relaxation in a fixed cell, 4 runs (cell with vacuum): from 64 s (29 atoms, 33 k-points, 7 steps) to 2.4 min (58 atoms, 22 k-points, 10 steps) on 16 vCPUs (AMD EPYC), summing to 6.8 min.", "r²SCAN single point, 8 runs: from 78 s (58 atoms, 51 k-points, cell with vacuum) to 4.5 min (58 atoms, 306 k-points) on 16 vCPUs (AMD EPYC), summing to 16 min.", "Together these used 7.6 vCPU-hours.", "These runs were for 4 cuts of its faces together."]}}